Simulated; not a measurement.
{"formula": "MoF5", "space_group": "C2/m", "property": "band gap and magnetic moments under pressure", "method": {"name": "r²SCAN+U+rVV10 (U = 2.7 eV on Mo), from cells of slightly less and more volume with the shape and atoms relaxed, at 0 K", "program": "dft", "known_error": "In our tests of r²SCAN on nine mostly stiff crystals without moments, the gap's dE/d ln V was on average 1.0 eV from the measured one and its dE/dP 7 meV per GPa, though a soft crystal's error per GPa can be many times that, and those tests say nothing of a magnet's slopes."}, "notes": ["Its molecules, chains or layers are only weakly bound to one another, so the modulus, and any slope per GPa, is rough.", "The remaining notes are on the crystal's structure and ground state.", "r²SCAN+U+rVV10 can choose the wrong magnetic order, or give one to a crystal that really has none.", "A U can give moments to a compound with one d electron that really has none, as it does the metal SrVO₃, and VO₂, whose ions really pair."], "caution": "Some of these results are doubtful; see the notes after them.", "values": {"gap_slope_with_pressure_meV_per_GPa": -43.9, "gap_slope_with_log_volume_eV": 0.75, "least_direct_gap_slope_with_log_volume_eV": 0.76, "log_moment_slope_with_log_volume": 0.02, "hydrostatic_bulk_modulus_GPa": 17.2}, "structure": {"cell": {"a": 9.359, "b": 14.082, "c": 4.917, "beta": 98.99}, "sites": [["Mo", "4g", 0, 0.207, 0], ["Mo", "4i", 0.2605, 0, 0.7447], ["F", "4i", 0.1286, 0, 0.4309], ["F", "4i", 0.3427, 0, 0.1045], ["F", "8j", 0.1118, 0.1879, 0.332], ["F", "8j", 0.118, 0.2967, 0.8776], ["F", "8j", 0.1275, 0.1025, 0.8697], ["F", "8j", 0.1249, 0.4058, 0.3631]], "relaxed_in": "r²SCAN+U+rVV10 (U = 2.7 eV on Mo)", "starting_structure": "a calculated one from the Materials Project"}, "ground_state": {"method": "r²SCAN+U+rVV10", "program": "dft", "energy_above_hull_meV_per_atom": 0, "band_gap_eV": 1.82, "magnetic_order": "ferrimagnetic"}, "notes_on_the_results": {"notes": ["With 2% less and more volume (steps of 0.02 in ln V), and the shape and atoms relaxed, in the same magnetic order, the pressure changes by +0.38 and −0.31 GPa, which is a bulk modulus of 17.2 GPa. Each 1% of volume changes a by 0.29%, b by 0.21% and c by 0.45%, and the angles too.", "The r²SCAN+U+rVV10 gap changes by −15 meV when squeezed and by +15 meV when stretched, so dE/d ln V is 0.75 eV and dE/dP is −43.9 meV per GPa.", "The gap stays direct, so the least direct gap has nearly the same slope.", "The integral of the spin density's size, which is 0.18 μB per atom, changes by −0.04% when squeezed and by +0.03% when stretched, so d ln m/d ln V is 0.02.", "A slope of under 1 eV in the volume is within the method's error, so even its sign is unsure.", "The remaining notes are on the crystal's structure and ground state.", "Its opposed Mo moments are equal, as in an antiferromagnet, and it counts as ferrimagnetic only because no symmetry relates their sites.", "The gap in r²SCAN+U+rVV10 may be too narrow, but a U on Mo or W can also open a gap in a crystal that is really a metal."]}, "run_times": {"this_property": ["r²SCAN+U+rVV10 relaxation in a fixed cell, 9 runs (24 atoms, 128 k-points, spin-polarised): from 25 s (2 steps) to 2.5 min (6 steps) on 16 vCPUs, summing to 9.6 min.", "r²SCAN+U+rVV10 single point with band energies, 3 runs (24 atoms, 128 k-points, spin-polarised): from 26 s to 36 s (both of those: bands at 48 k-points) on 16 vCPUs, summing to 97 s.", "Together these used 3.0 vCPU-hours."]}}